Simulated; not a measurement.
{"formula": "Y3PdSe2", "space_group": "Fddd", "property": "electric field gradients and quadrupole couplings", "method": {"name": "r²SCAN", "program": "dft", "known_error": "In our tests on 74 crystals, 83 quadrupole couplings of various elements lay typically 10% from the measured ones, and within 25% four times in five, though small ones can be far off."}, "notes": ["The gradients are for atoms at rest. Vzz is the tensor's principal value of largest size. A site's number counts its element's sites in the structure's order."], "caution": "Some of these results are doubtful; see the notes after them.", "structure": {"origin_choice": 2, "cell": {"a": 8.36, "b": 11.563, "c": 24.234}, "sites": [["Y", "16e", 0.3672, 0.125, 0.125], ["Y", "32h", 0.1192, 0.3674, 0.2106], ["Pd", "16g", 0.125, 0.125, 0.0422], ["Se", "16g", 0.125, 0.125, 0.3773], ["Se", "16g", 0.125, 0.125, 0.5438]], "relaxed_in": "r²SCAN", "starting_structure": "a calculated one from the Alexandria database"}, "values": {"sites": {"Y1": {"Vzz_1e21_V_per_m2": 2.4, "asymmetry": 0.87}, "Y2": {"Vzz_1e21_V_per_m2": -3.24, "asymmetry": 0.72}, "Pd": {"Vzz_1e21_V_per_m2": null}, "Se1": {"Vzz_1e21_V_per_m2": -2.88, "asymmetry": 0.99}, "Se2": {"Vzz_1e21_V_per_m2": 2.19, "asymmetry": 0.18, "Vzz_axis": "towards a neighbouring Y"}}}, "ground_state": {"method": "r²SCAN", "program": "dft", "energy_above_hull_meV_per_atom": 46, "magnetic_order": "none"}, "notes_on_the_results": {"notes": ["In 10²¹ V/m², Vzz comes out as −5.29 (asymmetry 0.90) at Pd. That isn't given as a value, since it's what is left of large parts that cancel, on which our codes have disagreed.", "By Löwdin's projections, Se1's p orbital along the axis of Vzz holds 1.58 electrons, and the two across it 1.57 each on average; Se2's p orbital along the axis of Vzz holds 1.57 electrons, and the two across it 1.58 each on average. These counts move charge from anions to cations, so they compare only between sites with like neighbours, and to about 0.03 electron. In our tests an imbalance of under 0.2 electron followed the gradient poorly.", "At Y1 and Y2, a coarser mesh of k-points may change the gradient by up to a quarter, or by 0.04 × 10²¹ V/m² where it is small.", "Where the asymmetry is near 1, Vzz's sign and axis say little."]}, "run_times": {"this_property": ["r²SCAN single point with electric field gradients, 2 runs (24 atoms): 36 s (144 k-points) and 63 s (320 k-points) on 16 vCPUs (Intel Xeon).", "r²SCAN single point (24 atoms, 144 k-points): 59 s on 16 vCPUs (Intel Xeon).", "Together these used 42 vCPU-minutes."]}}